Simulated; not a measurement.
{"formula": "CsH2PO2", "space_group": "Pnma", "property": "elastic stiffness", "method": {"name": "r²SCAN, from the stresses under strains of about 1% with the atoms relaxed, at 0 K", "program": "dft", "known_error": "In our tests of r²SCAN on semiconductors and insulators without moments, the bulk modulus was typically 6% from the measured one (167 crystals), and the shear modulus 4%, mostly too high (57)."}, "notes": ["The constants are the independent ones, in Voigt's notation, with x along a and y in the plane of a and b.", "The first three moduli are a polycrystal's, as Hill's means of Reuss's and Voigt's bounds, and they give the sound speeds and the Debye temperature. The hydrostatic bulk modulus is a single crystal's, in the limit of zero pressure. The minimum conductivity is Cahill's estimate of what vibrations alone would carry in the same solid fully disordered, at high temperature, and isn't the crystal's.", "An elastically stable crystal can still have unstable vibrations.", "The remaining notes are on the crystal's structure and ground state.", "The gap in r²SCAN is typically 20 to 30% too narrow, by our tests."], "caution": "Some of these results are doubtful; see the notes after them.", "values": {"bulk_modulus_GPa": 11.7, "shear_modulus_GPa": 3.4, "young_modulus_GPa": 9.2, "poisson_ratio": 0.37, "elastically_stable": true, "elastic_constants_GPa": {"C11": 14.7, "C12": 13.0, "C13": 5.5, "C22": 30.9, "C23": 7.8, "C33": 16.7, "C44": 3.5, "C55": 2.6, "C66": 1.5}, "density_g_per_cm3": 2.96, "hydrostatic_bulk_modulus_GPa": 10.6, "bulk_modulus_bounds_GPa": [10.6, 12.8], "shear_modulus_bounds_GPa": [2.8, 3.9], "universal_anisotropy_index": 2.1, "bulk_over_shear_modulus": 3.45, "young_moduli_along_x_y_z_GPa": [8.9, 18.8, 14.2], "linear_compressibilities_along_x_y_z_per_TPa": [52.5, -0.52, 42.8], "longitudinal_sound_speed_km_per_s": 2.34, "transverse_sound_speed_km_per_s": 1.07, "mean_sound_speed_km_per_s": 1.2, "debye_temperature_K": 136, "minimum_lattice_thermal_conductivity_W_per_m_K": 0.36}, "structure": {"cell": {"a": 8.386, "b": 6.719, "c": 7.878}, "sites": [["Cs", "4c", 0.1317, 0.25, 0.1393], ["H", "4c", 0.2456, 0.25, 0.551], ["H", "4c", 0.4833, 0.25, 0.9424], ["P", "4c", 0.1167, 0.25, 0.6693], ["O", "8d", 0.1194, 0.057, 0.766]], "relaxed_in": "r²SCAN", "starting_structure": "a measured one from the Crystallography Open Database"}, "ground_state": {"method": "r²SCAN", "program": "dft", "energy_above_hull_meV_per_atom": 41, "magnetic_order": "none"}, "notes_on_the_results": {"notes": ["The crystal is so anisotropic that its polycrystal's shear modulus, and what follows from that, is only a rough guide."]}, "run_times": {"this_property": ["r²SCAN relaxation in a fixed cell for the elastic constants, 7 runs (24 atoms, 48 k-points): from 13 s (2 steps) to 29 s (6 steps) on 16 vCPUs (AMD EPYC), summing to 2.6 min."]}}